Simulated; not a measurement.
{"series": "Rh(hfac)(CO)2* + H* → Rh(CO)2* + Hhfac* (Hhfac is hexafluoroacetylacetone (enol), C5H2O2F6) (hfac is hexafluoroacetylacetonate, C5HO2F6), on the clean faces of conductors", "what_changes": "the face", "about": "These values are gathered from the members' own records, and the series may have further members that aren't given here. A pair of members is compared in the methods that have both. The methods disagree on it if two put it in opposite orders, each by more than any stated margin, and it's otherwise too close to tell if one is within that margin. Signs are counted likewise. A percentage is null where the mean size is within the margin. Agreement between methods doesn't show that they're right.", "quantities": [{"quantity": "the reaction's energy, in eV", "methods_and_checks": ["Plane-wave PAW DFT. rev-vdW-DF2 made the structures and vibrations, from starts that learned potentials proposed, and r²SCAN+rVV10, optB88-vdW and RPBE are single points on those structures. optB88-vdW is close kin to rev-vdW-DF2, so their agreement shows little, and RPBE has no dispersion, so it binds large fragments too weakly. A star marks what is adsorbed. Each fragment is alone in its cell on a clean face, where a film that grows is crowded and rough. Energies are electronic, with no zero-point energy unless they say so. Against 9 binding energies of H, O and small molecules on Ru, Rh and Ir, derived from measurements, the mean absolute error was 0.33 eV (29% of the mean size) in rev-vdW-DF2, 0.49 (43%) in r²SCAN+rVV10, 0.33 (29%) in optB88-vdW and 0.29 (25%) in RPBE. In rev-vdW-DF2, all of them were too strong. RPBE's error is mostly that of NH₃ and two alkanes, which it binds too weakly or not at all. In rev-vdW-DF2, 7 differences between them of over 0.2 eV (0.61 on average) were 25% off, and 100% had the right sign. So rev-vdW-DF2 missed our pass mark (0.2 eV and 25%, with differences under 50% off and 85% right in sign). Trends between faces are barely tested. No measured case had a halogen, a precursor or a large ligand, or was on Mo or a compound. In all 26 whole reactions that were checked against tabulated enthalpies (of metal halides, carbonyls and RuO₄), all four methods put the way from the gaseous precursor to the film too far uphill, by a mean 1.6 to 1.9 eV a molecule (47% to 57% of the mean size). Their spread doesn't show this error, and how it's shared among the steps is unknown."], "members": [{"member": "Rh(100)", "rev-vdW-DF2": 0.09, "r²SCAN+rVV10": 0.24, "optB88-vdW": 0.1, "RPBE": -0.15}, {"member": "Rh(111)", "note": "Rh(CO)2* has a ligand that touches its Rh only by another atom than the usual C, which is 2.59 Å away.", "rev-vdW-DF2": 0.2, "r²SCAN+rVV10": 0.23, "optB88-vdW": 0.29, "RPBE": 0.12}, {"member": "Rh(211)", "rev-vdW-DF2": -0.19, "r²SCAN+rVV10": -0.21, "optB88-vdW": -0.07, "RPBE": -0.18}], "agreement": {"margin": 0.05, "all methods but RPBE": {"on_each_member's_sign": {"agree": 3, "disagree": 0}, "on_each_pair's_order": {"agree": 2, "disagree": 0, "too_close_to_tell": 1}}, "all methods": {"on_each_member's_sign": {"agree": 2, "disagree": 1}, "on_each_pair's_order": {"agree": 1, "disagree": 0, "too_close_to_tell": 2}}, "r²SCAN+rVV10 against rev-vdW-DF2": {"on_each_member's_sign": {"agree": 3, "disagree": 0}, "on_each_pair's_order": {"agree": 2, "disagree": 0, "too_close_to_tell": 1}, "mean_difference": 0.0533, "mean_absolute_difference_as_percent_of_the_mean_size": 41.7, "mean_absolute_difference_in_changes_between_members_as_percent_of_their_mean_size": 43.6}, "optB88-vdW against rev-vdW-DF2": {"on_each_member's_sign": {"agree": 3, "disagree": 0}, "on_each_pair's_order": {"agree": 3, "disagree": 0}, "mean_difference": 0.0733, "mean_absolute_difference_as_percent_of_the_mean_size": 45.8, "mean_absolute_difference_in_changes_between_members_as_percent_of_their_mean_size": 28.2}, "RPBE against rev-vdW-DF2": {"on_each_member's_sign": {"agree": 2, "disagree": 1}, "on_each_pair's_order": {"agree": 2, "disagree": 0, "too_close_to_tell": 1}, "mean_difference": -0.103, "mean_absolute_difference_as_percent_of_the_mean_size": 68.8, "mean_absolute_difference_in_changes_between_members_as_percent_of_their_mean_size": 64.1}}}, {"quantity": "the barrier, as the rise from the reactants to the highest of them, the top and the products, in eV", "methods_and_checks": ["Plane-wave PAW DFT. rev-vdW-DF2 made the structures and vibrations, from starts that learned potentials proposed, and r²SCAN+rVV10, optB88-vdW and RPBE are single points on those structures. optB88-vdW is close kin to rev-vdW-DF2, so their agreement shows little, and RPBE has no dispersion, so it binds large fragments too weakly. A star marks what is adsorbed. Each fragment is alone in its cell on a clean face, where a film that grows is crowded and rough. Energies are electronic, with no zero-point energy unless they say so. Against 15 barriers of small molecules on Ru, Rh, Ir and NiAl, derived from measurements (three are those of functionals that match molecular beams, one of them RPBE), the mean absolute error was 0.41 eV (46% of the mean size) in rev-vdW-DF2, 0.50 (55%) in r²SCAN+rVV10, 0.35 (39%) in optB88-vdW and 0.16 (18%) in RPBE. On average rev-vdW-DF2 put the 7 from the gas 0.56 eV (77%) too low, the 5 splittings on the surface 0.29 eV (31%) too low and the 3 recombinations 0.28 eV (22%) too high. In rev-vdW-DF2, 29 differences between them of over 0.2 eV (0.87 on average) were 58% off, and 86% had the right sign. So rev-vdW-DF2 missed our pass mark (0.2 eV and 25%, with differences under 50% off and 85% right in sign). RPBE met it. Trends between faces are barely tested. No measured case had a halogen, a precursor or a large ligand, or was on Mo or a silicide. In all 26 whole reactions that were checked against tabulated enthalpies (of metal halides, carbonyls and RuO₄), all four methods put the way from the gaseous precursor to the film too far uphill, by a mean 1.6 to 1.9 eV a molecule (47% to 57% of the mean size). Their spread doesn't show this error, and how it's shared among the steps is unknown."], "members": [{"member": "Rh(100)", "rev-vdW-DF2": 1.52, "r²SCAN+rVV10": 1.67, "optB88-vdW": 1.53, "RPBE": 1.47}, {"member": "Rh(111)", "note": "Rh(CO)2* has a ligand that touches its Rh only by another atom than the usual C, which is 2.59 Å away. ", "rev-vdW-DF2": 1.27, "r²SCAN+rVV10": 1.45, "optB88-vdW": 1.23, "RPBE": 0.87}, {"member": "Rh(211)", "note": "On the lowest proposed path DFT couldn't converge this step's saddle, so the barrier is only an estimate, which may be too high or too low.", "rev-vdW-DF2": 1.04, "r²SCAN+rVV10": 1.15, "optB88-vdW": 1.15, "RPBE": 1.09}], "agreement": {"margin": 0.05, "all methods but RPBE": {"on_each_member's_sign": {"agree": 3, "disagree": 0}, "on_each_pair's_order": {"agree": 3, "disagree": 0}}, "all methods": {"on_each_member's_sign": {"agree": 3, "disagree": 0}, "on_each_pair's_order": {"agree": 2, "disagree": 1}}, "r²SCAN+rVV10 against rev-vdW-DF2": {"on_each_member's_sign": {"agree": 3, "disagree": 0}, "on_each_pair's_order": {"agree": 3, "disagree": 0}, "mean_difference": 0.147, "mean_absolute_difference_as_percent_of_the_mean_size": 11.5, "mean_absolute_difference_in_changes_between_members_as_percent_of_their_mean_size": 14.6}, "optB88-vdW against rev-vdW-DF2": {"on_each_member's_sign": {"agree": 3, "disagree": 0}, "on_each_pair's_order": {"agree": 3, "disagree": 0}, "mean_difference": 0.0267, "mean_absolute_difference_as_percent_of_the_mean_size": 4.2, "mean_absolute_difference_in_changes_between_members_as_percent_of_their_mean_size": 31.2}, "RPBE against rev-vdW-DF2": {"on_each_member's_sign": {"agree": 3, "disagree": 0}, "on_each_pair's_order": {"agree": 2, "disagree": 1}, "mean_difference": -0.133, "mean_absolute_difference_as_percent_of_the_mean_size": 13.1, "mean_absolute_difference_in_changes_between_members_as_percent_of_their_mean_size": 93.8}}}]}